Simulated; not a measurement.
{"formula": "Ba2LaFe3O8", "space_group": "P4/mmm", "property": "orbital make-up of the electronic states", "method": {"name": "r²SCAN+U (U = 2.5 eV on Fe), with Löwdin's projections of the states", "program": "our DFT code", "known_error": "In our tests on eleven compounds of Cr to Ni, VASP's U, which acts on other orbitals than our DFT code's, gave the d states 1 to 9 points more of the valence edge, in one made the lowest empty state another band's, and moved the d states' centre up by up to 0.4 eV and the anion's p down by up to 0.6 in the five where those were compared, while another choice of orbitals often changes a share by 10 to 60% of itself."}, "notes": ["Our DFT code projects the states on free atoms' orbitals, made orthogonal by Löwdin's method, and our own script averages over energy, so counts and shares are approximate.", "A shell's centre is the mean energy of the middle 80% of its filled states, over all its element's atoms, and its marks are the means around their 10% and 90% points. Its count includes its share of the bonds, so a formally empty shell has one too.", "What a shell has below the lowest energy that is counted, as in the 2s bands of N, O and F, is left out, so its count can be short.", "Energies are from the valence-band top, and states are counted down to −12 eV, or −17 for Ba 5p. A shell may have gaps between its marks, so its centre is a mean and needn't be a level. Weight in a distant band can pull a mark far out, and the centre too.", "The U lowers the filled states of the shell that it acts on and raises the empty ones, so these figures depend on its size.", "The shares of the highest filled and the lowest empty state are means over any states that are degenerate with them. Those within 0.3 eV can differ, since a flatter band nearby can outweigh that state.", "The rest of the states lies in shells that aren't named, such as most elements' outer s, or in no orbital, as between the atoms. Most metals' empty p shells aren't projected on, so their neighbours' counts and shares take in part of that weight.", "The empty d shell of Ba is projected on for the shares, and not for the counts.", "The d shells of Ba and La are wide enough to take in part of the neighbours' states, so their weight in the filled states can be too high.", "The f shell of La is empty in the free atom, so its count is mixed in from other states, and its weight in the filled states depends much on the projection.", "These states are calculated without spin–orbit coupling, which would split Ba 5p.", "The remaining notes are on the crystal's structure and ground state.", "In our tests on oxides, the gap in r²SCAN with a U missed measured ones by 0.5 eV on average, and was about as often too wide as too narrow.", "r²SCAN+U can choose the wrong magnetic order, or give one to a crystal that really has none."], "values": {"filled_shells": {"Ba 5p": {"electrons_per_atom": 5.9, "centre_eV": -11.34, "lower_mark_eV": -11.7, "upper_mark_eV": -10.0}, "La 5d": {"electrons_per_atom": 1.2, "centre_eV": -3.92, "lower_mark_eV": -6.2, "upper_mark_eV": -2.3}, "La 4f": {"electrons_per_atom": 0.2, "centre_eV": -2.71, "lower_mark_eV": -4.9, "upper_mark_eV": -1.7}, "Fe 3d": {"electrons_per_atom": 5.7, "centre_eV": -6.12, "lower_mark_eV": -7.3, "upper_mark_eV": -2.3}, "O 2p": {"electrons_per_atom": 5.1, "centre_eV": -3.0, "lower_mark_eV": -5.8, "upper_mark_eV": -1.5}}, "shares_within_0.3_eV_of_the_valence_band_top_percent": {"O 2p": 78, "Fe 3d": 18, "the rest": 3}, "shares_within_0.3_eV_of_the_conduction_band_bottom_percent": {"Fe 3d": 53, "O 2p": 20, "La 5d": 19, "La 4f": 2, "Ba 5d": 1, "the rest": 6}, "shares_of_the_highest_filled_state_percent": {"O 2p": 81, "Fe 3d": 16, "the rest": 3}, "shares_of_the_lowest_empty_state_percent": {"Fe 3d": 46, "La 5d": 26, "O 2p": 19, "Ba 5d": 1, "the rest": 7}}, "structure": {"cell": {"a": 3.978, "c": 11.975}, "sites": [["Ba", "2g", 0, 0, 0.3411], ["La", "1a", 0, 0, 0], ["Fe", "1d", 0.5, 0.5, 0.5], ["Fe", "2h", 0.5, 0.5, 0.1685], ["O", "2e", 0, 0.5, 0.5], ["O", "2h", 0.5, 0.5, 0.3213], ["O", "4i", 0, 0.5, 0.1279]], "relaxed_in": "r²SCAN+U (U = 2.5 eV on Fe)", "starting_structure": "a guess, made by putting other elements into another crystal's structure, and relaxing or resizing it with learned potentials"}, "ground_state": {"method": "r²SCAN+U", "program": "our DFT code", "energy_above_hull_meV_per_atom": 3, "magnetic_order": "antiferromagnetic"}, "notes_on_the_results": {"notes": ["The highest energy at which Ba 5p holds most of the states is −10.97 eV, and the next band begins 3.45 eV above that."]}, "run_times": {"this_property": ["Our DFT code, r²SCAN+U single point with density of states, 2 runs (28 atoms, 5×5×5 k-mesh, 10×10×10 k-mesh for the density of states, spin-polarised): 1.8 to 2.2 min each on 16 vCPUs (AMD EPYC).", "Of these, the runs added for the analysis of the shells (methods run: r²SCAN+U) used 28 vCPU-minutes.", "Of these, the runs added for the analysis of the band edges (methods run: r²SCAN+U) used 35 vCPU-minutes.", "A calculation may also rest on runs that weren't added for it."]}}